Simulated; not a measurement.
{"formula": "BaRu4Sb12", "space_group": "Im-3", "property": "surface energy and work function", "of": {"face": "(1 1 0)", "terminations": ["2 Sb, with Ru2Sb2 at 1.03 Å beneath it as cut", "Sb, with 2 Sb at 0.17 Å beneath it as cut"]}, "method": {"name": "r²SCAN on a slab", "program": "dft", "known_error": "In our r²SCAN tests, work functions were 0.2 eV too low on average and up to 0.7 (37 faces of 16 crystals), and five elements' mean surface energies within 21% of measurement; compounds' are untested."}, "notes": ["The surface stress is rough: in our test on one face of a metal, it went from 0.8 to 1.9 N/m with the mesh and the thickness.", "The slab's two sides differ, so its energy and stress are their means, and any pair of numbers is in the order of the terminations.", "The slab is bare and stoichiometric. A learned potential (PET-OMat) chose its cut and starting positions, from which r²SCAN relaxed it, with its middle held. A reconstruction may have been missed, and no other thickness was tried.", "The values leave out spin–orbit coupling."], "structure": {"cell": {"a": 9.378}, "sites": [["Ba", "2a", 0, 0, 0], ["Ru", "8c", 0.25, 0.25, 0.25], ["Sb", "24g", 0, 0.1596, 0.3444]], "relaxed_in": "r²SCAN", "starting_structure": "a calculated one from the Materials Project", "slab": {"atoms": 34, "thickness_A": 13.3, "surface_cell": {"a": 8.12, "b": 8.12, "gamma": 109.5}}}, "values": {"mean_surface_energy_J_per_m2": 0.98, "work_function_eV": [4.73, 4.28], "mean_tensile_surface_stress_averaged_over_directions_N_per_m": 0.0, "outer_atoms_move_out_from_slab_middle_A": [{"Sb": -0.04}, {"Sb": -0.26}]}, "ground_state": {"method": "r²SCAN", "program": "dft", "energy_above_hull_meV_per_atom": 0, "magnetic_order": "none"}, "notes_on_the_results": {"notes": ["The cut breaks 6.4 Ru–Sb (2.65 Å), 4.8 Ba–Sb (3.56 Å) and 3.2 Sb–Sb (2.92 to 2.99 Å) bonds per nm², for the two new faces together.", "Another cut of this face gives 1.06 J/m², as the mean of its two sides.", "The remaining notes are on the crystal's structure and ground state.", "The ground state's Fermi level lies about 1.1 eV below a gap of about 0.5 eV, with 2 holes between them for every 17 atoms."]}, "run_times": {"this_property": ["The learned potential PET-OMat, first guess at the structure, which DFT may not use (17 atoms): 8 s on 4 vCPUs (AMD EPYC).", "The learned potential PET-OMat, screening and relaxations of candidate slabs, 3 runs (at most 112 atoms): from 76 s (1 face) to 2.8 min (8 faces) on 16 vCPUs, summing to 5.9 min.", "r²SCAN relaxation in a fixed cell, 5 runs (cell with vacuum): from 49 s (34 atoms, 25 k-points, 6 steps) to 8.9 min (68 atoms, 15 k-points, 6 steps) on 16 vCPUs, summing to 21 min.", "r²SCAN single point, 9 runs: from 90 s (17 atoms, 504 k-points) to 8.7 min (68 atoms, 28 k-points, cell with vacuum) on 16 vCPUs (Intel Xeon), summing to 35 min.", "Together these used 16 vCPU-hours.", "These runs were for 5 cuts of its faces together."]}}